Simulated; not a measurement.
{"formula": "CoBi3", "space_group": "P2_1/c", "property": "surface energy and work function", "of": {"face": "(0 1 1)", "termination": "Bi, with Bi at 1.17 Å and Bi at 1.37 Å beneath it as cut"}, "method": {"name": "r²SCAN+rVV10 on a slab", "program": "dft", "known_error": "In our r²SCAN tests on four faces of Fe and Ni, work functions were 0.25 to 1.0 eV too low, and Fe's mean surface energy matched measurement; other magnets' are untested."}, "notes": ["The slab was started in the crystal's magnetic order, and no other was tried at the face.", "The surface stress is rough: in our test on one face of a metal, it went from 0.8 to 1.9 N/m with the mesh and the thickness.", "Layers, chains or molecules can stay where the learned potential left them, with forces under the limit, so the outer atoms' moves are unsure.", "The moments are sizes, for each element's outermost atoms, however deep those lie. Each is within a sphere whose radius is about 0.4 of its atom's shortest bond, so a change in that bond at the face changes the value by that alone.", "The cut breaks no bond between nearest neighbours.", "The slab is bare and stoichiometric. A learned potential (PET-OMat) chose its cut and starting positions, from which r²SCAN+rVV10 relaxed it. A reconstruction may have been missed, and no other thickness was tried.", "The values leave out spin–orbit coupling.", "The remaining notes are on the crystal's structure and ground state.", "r²SCAN puts the magnetic metals Cr, Fe and Co too low in energy beside many of their compounds, so one that has been made can seem unstable, most of all where that element is among its competing phases.", "r²SCAN+rVV10 can give a metal moments that are too large, or that the real one lacks, and can choose the wrong order."], "structure": {"cell": {"a": 4.038, "b": 11.816, "c": 8.839, "beta": 94.97}, "sites": [["Co", "4e", 0.2347, 0.0223, 0.4116], ["Bi", "4e", 0.1738, 0.0971, 0.1273], ["Bi", "4e", 0.2598, 0.673, 0.0831], ["Bi", "4e", 0.2878, 0.0981, 0.7053]], "relaxed_in": "r²SCAN+rVV10", "starting_structure": "a calculated one from the Materials Project", "slab": {"atoms": 64, "thickness_A": 14.1, "surface_cell": {"a": 8.08, "b": 14.76, "gamma": 93.0}}}, "values": {"surface_energy_J_per_m2": 0.33, "work_function_eV": 3.97, "tensile_surface_stress_averaged_over_directions_N_per_m": 0.3, "outer_atoms_move_out_from_slab_middle_A": {"Bi": -0.02}, "moment_within_spheres_of_topmost_atoms_μB": {"Co": 0.63}, "their_moment_within_spheres_in_the_crystal_μB": {"Co": 0.63}}, "ground_state": {"method": "r²SCAN+rVV10", "program": "dft", "energy_above_hull_meV_per_atom": 133, "magnetic_order": "antiferromagnetic"}, "notes_on_the_results": {"notes": ["The remaining notes are on the crystal's structure and ground state.", "The crystal's relaxation began in space group Pnma with 16 atoms in the primitive cell, and didn't keep that symmetry.", "Another structure of this formula, one built by analogy with a form of CoSb₃, in space group Im-3, lies 12 meV per atom below the crystal."]}, "run_times": {"this_property": ["The learned potential PET-OMat, first guess at the structure, which DFT may not use (32 atoms): 9 s on 4 vCPUs (AMD EPYC).", "The learned potential PET-OMat, screening and relaxations of candidate slabs, 3 runs (at most 96 atoms): from 52 s (1 face) to 4.3 min (10 faces) on 16 vCPUs, summing to 6.0 min.", "r²SCAN+rVV10 relaxation in a fixed cell, 3 runs (spin-polarised, cell with vacuum): from 2.0 min (32 atoms, 25 k-points, 5 steps) to 6.0 min (64 atoms, 15 k-points, 6 steps) on 16 vCPUs (AMD EPYC), summing to 14 min.", "r²SCAN+rVV10 single point, 6 runs (spin-polarised): from 2.5 min (32 atoms, 280 k-points) to 8.6 min (64 atoms, 35 k-points, cell with vacuum) on 16 vCPUs (AMD EPYC), summing to 28 min.", "Together these used 13 vCPU-hours.", "These runs were for 3 cuts of its faces together."]}}